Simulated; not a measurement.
{"formula": "NaTlCd2Cl6", "space_group": "C2/c", "property": "orbital make-up of the electronic states", "method": {"name": "r²SCAN+rVV10, with Löwdin's projections of the states", "program": "our DFT code", "known_error": "In our tests on 61 crystals, our DFT code and VASP agreed within 0.05 eV on a centre and 1 point on a share nine times in ten, but another choice of orbitals often changes a share by 10 to 60% of itself, and typically moves a centre by 0.1 eV, or by 0.3 for an early metal's d and 0.7 for a metal's p."}, "notes": ["Our DFT code projects the states on free atoms' orbitals, made orthogonal by Löwdin's method, and our own script averages over energy, so counts and shares are approximate.", "A shell's centre is the mean energy of the middle 80% of its filled states, over all its element's atoms, and its marks are the means around their 10% and 90% points. Its count includes its share of the bonds, so a formally empty shell has one too.", "In our tests against measurement (in arXiv:1505.05245 and arXiv:2007.11150), r²SCAN put the d states of Zn and Cd 1.6 to 3.2 eV too high.", "Energies are from the valence-band top, and states are counted down to −17 eV. A shell may have gaps between its marks, so its centre is a mean and needn't be a level. Weight in a distant band can pull a mark far out, and the centre too.", "The shares of the highest filled and the lowest empty state are means over any states that are degenerate with them. Those within 0.3 eV can differ, since a flatter band nearby can outweigh that state.", "These states are calculated without spin–orbit coupling, which would split Tl 6p.", "The remaining notes are on the crystal's structure and ground state.", "Without spin–orbit coupling, the gap in r²SCAN+rVV10 of a halide of Tl or Pb is typically about 10% too narrow.", "With spin–orbit coupling a gap in r²SCAN+rVV10 is usually too narrow, so it needn't be nearer the real one than the gap without."], "caution": "Some of these results are doubtful; see the notes after them.", "structure": {"cell": {"a": 15.274, "b": 11.121, "c": 7.026, "beta": 106.89}, "sites": [["Na", "4e", 0, 0.1268, 0.25], ["Tl", "4e", 0, 0.5164, 0.25], ["Cd", "8f", 0.1668, 0.1603, 0.8205], ["Cl", "8f", 0.0818, 0.2891, 0.541], ["Cl", "8f", 0.1633, 0.3441, 0.0742], ["Cl", "8f", 0.119, 0.0249, 0.0612]], "relaxed_in": "r²SCAN+rVV10", "starting_structure": "a calculated one from the Alexandria database"}, "values": {"filled_shells": {"Tl 6s": {"electrons_per_atom": 1.9, "centre_eV": -2.7, "lower_mark_eV": -4.6, "upper_mark_eV": -0.1}, "Tl 6p": {"electrons_per_atom": 0.8, "centre_eV": null, "lower_mark_eV": null, "upper_mark_eV": -1.0}, "Cd 4d": {"electrons_per_atom": 10.0, "centre_eV": -6.83, "lower_mark_eV": -7.0, "upper_mark_eV": -6.3}, "Cl 3p": {"electrons_per_atom": 5.7, "centre_eV": -1.49, "lower_mark_eV": -3.3, "upper_mark_eV": -0.6}}, "shares_within_0.3_eV_of_the_valence_band_top_percent": {"Cl 3p": 71, "Tl 6s": 25, "Cd 4d": 2, "Tl 6p": 1, "the rest": 2}, "shares_within_0.3_eV_of_the_conduction_band_bottom_percent": {"Tl 6p": 34, "Cl 3p": 15, "Tl 6s": 1, "the rest": 49}, "shares_of_the_highest_filled_state_percent": {"Cl 3p": 71, "Tl 6s": 25, "Cd 4d": 2, "Tl 6p": 1, "the rest": 1}, "shares_of_the_lowest_empty_state_percent": {"Tl 6p": 42, "Cl 3p": 14, "the rest": 44}}, "ground_state": {"method": "r²SCAN+rVV10", "program": "our DFT code", "energy_above_hull_meV_per_atom": 94, "magnetic_order": "none"}, "notes_on_the_results": {"notes": ["Part of Tl 6p lies far down, among the s bands, which pull its lower mark down to −13.9 eV, and can pull its centre too, which comes out at −4.77 eV, so neither is given as a value.", "The rest of the states lies in shells that aren't named, such as most elements' outer s, or in no orbital, as between the atoms. At the conduction-band bottom it is so large that the named shells are a poor description. Most metals' empty p shells aren't projected on, so their neighbours' counts and shares take in part of that weight.", "The remaining notes are on the crystal's structure and ground state.", "The crystal's relaxation moved far from the starting structure."]}, "run_times": {"this_property": ["Our DFT code, r²SCAN+rVV10 single point with density of states (20 atoms, 36 k-points, 441-point k-mesh for the density of states): 99 s on 16 vCPUs (Intel Xeon)."]}}